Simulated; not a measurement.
{"film": "amorphous Ga–Zn oxide (Ga:Zn = 1:5)", "defect": "two H in an oxygen vacancy", "method": "Plane-wave PAW DFT in VASP 6.6.1, with the potentials In_d, Ga_d_GW, Zn, O and H, at 450 eV, in a periodic amorphous cell of about 72 metal atoms, made self-consistent at the one k-point (¼, ¼, ¼). Each run begins with a rough one in PBEsol, which in a charged cell gives a BRMIX warning, as it starts from neutral atoms. Every run is a single point at a structure that r²SCAN relaxed in our DFT code, in a cell that a learned potential had quenched. A defect's structure is a minimum from a search about one site. It needn't be the lowest there, nor its charge the stable one. The cell has one defect for about 100 O, and a uniform background cancels any charge. Its O are matched to the perfect film's by the least movement, which also names any vacant site, and a distance from the defect is from the nearest of that site and its H. r²SCAN and LAK are meta-GGAs, and HSE06 is a screened hybrid. A quadrupole coupling, as NMR sees it, is C_Q = eQV_zz/h, where V_zz is the largest principal value in size of the electric field gradient at the nucleus, with the atoms at rest and no spin. η is that tensor's asymmetry, from 0 to 1, and near 1 the sign of C_Q means little. Q is 2.85783 for ²H, −25.58 for ¹⁷O, 772 for ¹¹⁵In, 107 for ⁷¹Ga and 122 for ⁶⁷Zn, in mb (Pyykkö, Mol. Phys. 116, 1328, 2018), the last good to 8%. The cores are frozen, so their polarisation is left out. The atoms described are any H, any hydroxyl's O, the nearest metal to any H on metal and, where electrons are trapped, the nearby metal or pair of metals whose spheres gain most s electrons in r²SCAN. Beside an H, those must also match the metals that hold the electrons in our DFT code. If that leaves no O or no metal, the most changed one is added, which is that within 4 Å whose 1s level the defect moves most, up or down. In, Ga and Zn count as bonded to O within 2.65, 2.35 and 2.5 Å, and to H within 2.45, 2.2 and 2.25, and H to O within 1.3.", "film's_making": "The film is modelled by 7 cubic, periodic and stoichiometric cells of 150 atoms, with no surface and no hydrogen of their own. A learned potential cooled each from a melt, at 30 K/ps from 1,900 to 700 K, at no pressure. Most compositions were cooled more slowly, but those like this one then tend to crystallise. 1 more of this film's cells was dropped for beginning to crystallise. r²SCAN relaxed the cells to zero pressure, though a cube keeps a shear stress of about 1 GPa, and aged them: it put a vacancy (neutral, and +2) or a proton at each O, or a hydride beside each metal atom, relaxed, undid that and relaxed again, and kept any form that was over 0.04 eV lower with no O–O or metal–metal bond. A wider search can still find lower ones. A sputtered or ALD film isn't made so, and its structure may differ.", "known_errors": "Against PySCF's r²SCAN with all electrons in 11 small molecules, the gradients at In, Ga and Zn were on average 10 to 12% too small with the usual potentials, and 2 to 4% with semicore ones, which free the next s and p shells. With either they were about 4% too small at O, and 3% too large at H. In four cells of amorphous InGaZnO₄, semicore potentials raised In's by 10%, Ga's by 9% and Zn's by 4%. No value here is corrected for that. In five defects' cells with the usual potentials, a cutoff of 600 eV or four k-points moved an element's in r²SCAN by under 1% on average. No larger cell was tried, and no second code has repeated a film.", "lab_check": "Against seven measured couplings of Zn, Ga and O in crystalline oxides and hydroxides, r²SCAN's median miss was 20%, which misses our bar of 15%, LAK's 20% and HSE06's 18%. r²SCAN's were 20 to 26% too small at three Ga, 43% at the one Zn, and up to 17% too large at three O. With semicore potentials, which we tried afterwards, its median miss was 18%. We found none at In or H, or in a film.", "series": "Quadrupole couplings: pairs of H in oxygen vacancies in amorphous Ga–Zn oxide (Ga:Zn = 1:5)", "cell": {"name": "cell 3, site 84", "atoms_with_no_defect": "Ga12 Zn60 O78", "side_Å": 12.41, "film's_density_g/cm³": 5.27}, "charge": "0", "hydrogen_is": "two H on metals", "metals_about_the_vacant_site_in_the_perfect_film": "Ga2Zn", "atoms_within_4_Å_of_the_defect_or_described_below,_by_their_numbers_in_this_cell,_xyz_in_Å": "the vacant site: -0.31 0.04 0.10; H 149: 0.00 0.00 0.00; H 150: -1.05 2.22 -1.76; Ga 4: 0.27 -0.50 -1.52; Zn 54: 0.54 2.65 -1.58; Zn 42: -1.54 1.73 -3.29; Zn 31: 1.24 1.06 0.79; O 106: 0.51 0.73 2.56; O 132: 1.22 0.86 -2.31; O 101: -3.37 1.19 -2.72; O 94: -1.30 -1.56 2.09; Ga 9: -2.62 -0.40 1.60; O 112: -1.36 -0.87 -2.32; O 108: 1.54 -1.86 -1.46; O 146: -1.86 3.40 -4.27; O 90: 2.83 -0.23 0.63; O 114: -3.28 -0.23 -0.10; O 104: 1.17 3.99 -2.83; Zn 59: 2.25 -2.05 0.35; O 86: 1.19 2.92 0.26; O 91: -2.41 1.27 2.27; Zn 66: -0.11 4.19 -4.30; Ga 5: -3.11 -0.46 -1.91; Ga 3: 0.19 -1.07 3.32; O 144: -1.26 0.84 -5.05; Zn 17: -2.72 5.05 -3.45; Zn 20: -1.08 1.40 3.66", "about_this_form": ["The film doesn't go back once this defect is undone, so its changes include a lasting rearrangement."], "nuclei": [{"nucleus": "²H of atom 149", "is": "an H on metal", "neighbours_(and_how_many_O_each_metal_has)": "Ga at 1.62 Å (3 O), Zn at 1.81 Å (3 O); nearest O at 2.71 and 2.75 Å", "C_Q_MHz": {"r²SCAN": 0.064, "LAK": 0.067, "HSE06": 0.065}, "η": {"r²SCAN": 0.38, "LAK": 0.36, "HSE06": 0.39}}, {"nucleus": "²H of atom 150", "is": "an H on metal", "neighbours_(and_how_many_O_each_metal_has)": "Zn at 1.66 Å (3 O), Zn at 1.68 Å (3 O); nearest O at 2.70 and 2.72 Å", "C_Q_MHz": {"r²SCAN": 0.057, "LAK": 0.059, "HSE06": 0.059}, "η": {"r²SCAN": 0.5, "LAK": 0.49, "HSE06": 0.5}}, {"nucleus": "¹⁷O of atom 90", "is": "the most changed O within 4 Å", "neighbours_(and_how_many_O_each_metal_has)": "Zn at 1.92 Å (3 O), Zn at 1.99 Å (4 O), Zn at 2.00 Å (4 O), Zn at 2.06 Å (3 O)", "from_the_defect_Å": 2.91, "in_the_perfect_film": "Zn at 1.95 Å (4 O), Zn at 2.00 Å (4 O), Zn at 2.01 Å (4 O), Zn at 2.02 Å (4 O)", "moved_from_there_Å": 0.26, "in_the_perfect_film_in_r²SCAN": {"C_Q_MHz": 2.12, "η": 0.06}, "C_Q_MHz": {"r²SCAN": -2.26, "LAK": -2.25, "HSE06": -2.26}, "η": {"r²SCAN": 0.99, "LAK": 0.99, "HSE06": 0.98}}, {"nucleus": "⁷¹Ga of atom 4", "is": "the nearest metal to an H on metal", "neighbours": "O at 1.84, 1.85 and 1.87 Å; H at 1.62 Å; nearest metal Zn at 2.95 Å", "from_the_defect_Å": 1.62, "in_the_perfect_film": "O at 1.82, 1.84, 1.84 and 1.85 Å; nearest metal Zn at 3.05 Å", "moved_from_there_Å": 0.21, "in_the_perfect_film_in_r²SCAN": {"C_Q_MHz": -7.5, "η": 0.56}, "C_Q_MHz": {"r²SCAN": -6.7, "LAK": -6.5, "HSE06": -6.8}, "η": {"r²SCAN": 0.63, "LAK": 0.63, "HSE06": 0.62}}, {"nucleus": "⁶⁷Zn of atom 54", "is": "the nearest metal to an H on metal", "neighbours": "O at 1.94, 1.98 and 2.05 Å; H at 1.66 Å; nearest metal Zn at 2.84 Å", "from_the_defect_Å": 1.66, "in_the_perfect_film": "O at 1.96, 1.97, 2.02 and 2.06 Å; nearest metal Zn at 2.90 Å", "moved_from_there_Å": 0.33, "in_the_perfect_film_in_r²SCAN": {"C_Q_MHz": -19.3, "η": 0.77}, "C_Q_MHz": {"r²SCAN": 14.9, "LAK": 15.3, "HSE06": 15.5}, "η": {"r²SCAN": 0.27, "LAK": 0.26, "HSE06": 0.29}}], "other_atoms_within_4_Å": {"columns": "the atom (and its neighbours), its distance from the defect in Å, C_Q in MHz in the perfect film in r²SCAN, the same here in r²SCAN, LAK and HSE06, and η here in r²SCAN", "rows": ["Zn 42 (3 O and 1 H, was 5 O) 1.68 22.8 -13.7 -14.2 -14.5 0.99", "Zn 31 (3 O and 1 H, was 4 O) 1.81 -14.3 21.8 22.0 22.2 0.74", "O 106 (GaZn3) 2.68 -2.32 3.41 3.25 3.50 0.51", "O 132 (GaZn2, was GaZn3) 2.70 2.67 4.29 4.00 4.46 0.33", "O 101 (Ga2Zn) 2.72 5.11 -4.87 -4.62 -5.09 0.95", "O 94 (Ga3) 2.74 6.20 5.08 4.78 5.23 0.48", "Ga 9 (4 O) 2.79 13.6 21.6 21.6 22.4 0.28", "O 112 (Ga2Zn, was Ga2Zn2) 2.79 4.00 -5.18 -4.92 -5.39 0.96", "O 108 (GaZn3) 2.83 -3.14 -3.03 -2.93 -3.16 0.24", "O 146 (Zn4) 2.89 2.15 1.10 1.11 1.11 0.94", "O 114 (Ga2Zn) 2.99 4.26 5.69 5.26 5.90 0.61", "O 104 (Zn4) 3.04 1.71 1.64 1.55 1.74 0.19", "Zn 59 (3 O, was 4 O) 3.06 44.3 50.1 50.8 51.1 0.56", "O 86 (Zn4) 3.10 2.05 -2.75 -2.52 -2.89 0.91", "O 91 (GaZn2, was GaZn3) 3.26 4.27 2.95 2.70 3.03 0.88", "Zn 66 (4 O) 3.35 30.8 -19.0 -19.3 -19.8 0.32", "Ga 5 (4 O) 3.38 11.7 9.2 9.2 9.4 0.87", "Ga 3 (5 O, was 4 O) 3.44 -19.7 7.4 7.3 7.7 0.94", "O 144 (Zn4) 3.58 2.83 2.18 2.10 2.24 0.74", "Zn 17 (4 O) 3.69 -16.3 25.8 26.2 26.3 0.29", "Zn 20 (4 O) 3.89 28.3 23.4 24.0 23.8 0.28"]}, "run_times": ["r²SCAN ground state, with core levels and field gradients, in VASP, 2 runs (150 to 151 atoms): 329 to 829 s each on 16 vCPUs (AMD EPYC).", "LAK ground state, with core levels and field gradients, in VASP (151 atoms): 439 s on 16 vCPUs (Intel Xeon).", "HSE06 ground state, with core levels and field gradients, in VASP (151 atoms): 3,059 s on 16 vCPUs (AMD EPYC)."]}